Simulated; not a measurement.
{"defect": "one of the stack's own As–As bonds", "place": "1.0 Å into the GaAs from interface 1, the upper As-terminated (001) face of GaAs under Al₂O₃", "stack": "Al₂O₃ on As-terminated GaAs(001)", "series": ["the bonds between two cations or two anions in one stack, in a stack of Al₂O₃ on As-terminated GaAs(001)"], "model": "The clean cell has 242 atoms and is 11.3 × 11.3 Å in the plane. It repeats 19 Å of GaAs and 12 Å of amorphous Al₂O₃, with no vacuum. The cell is a periodic stack of 19 Å of GaAs(001), at its own r²SCAN lattice in the plane, and 12 Å of amorphous Al₂O₃, of about 3.1 g/cm³. The channel's two faces have 12 As–Al and 4 As–H bonds, and 4 As–As between their own atoms. The film has just enough oxygen to close every shell. The learned potentials NEP89 and PET-MAD melted the film and cooled it over about 110 ps, with restraints that kept the faces' chosen bonds, the layers and a small dipole, and kept it from crystallising. It was chosen from several such quenches for a clean gap and a weak field in the channel, in r²SCAN. r²SCAN made and undid 24 defects in it, to let it settle, and relaxed its atoms and its period. A real interface has many local structures, and this is only one model. Its faces' As was allowed to bond to the film's metal but not to O, which sets a large dipole. Eight As atoms there are threefold. In HSE06 the film's bands, and probably its defects' levels with them, lie 1.0 eV lower against the channel than on a cation-terminated (001) face, and the barrier for electrons is 0.4 eV in place of 1.4. Measured barriers are nearer the latter.", "method": "Plane-wave PAW DFT in our DFT code, with waves that fade out about a cutoff of 510 eV and end at 561, the one k-point (¼, ¼, ¼) and 0.01 eV of Gaussian smearing. The meta-GGA r²SCAN and the screened hybrid HSE06 each relaxed all the atoms, at a fixed lattice. The learned potential PET-MAD, which knows no charge, relaxed 44 starts near this site and proposed 10 forms. Rough neutral single points, and then the relaxed states' orbitals, suggested which charges could be stable with the Fermi level between about -1.6 and 1.5 eV on HSE06's scale below. No charge past ±4 was tried, nor past ±2 in a cell that differs from the clean one only by an O atom or an added H. r²SCAN relaxed the likeliest forms, and some that were built by rule, with the charge 0, −1 or −2. In each charge that it held, it also relaxed any new form among the lowest two that another learned potential found from those forms and 32 or more distortions. That search had two rounds, whose starts and forms are counted together, repeats included. The second had more and other distortions, and handed up to twice as many forms to r²SCAN. HSE06 relaxed the lowest of them and further starts, with the charge 0, −1 or −2. Each charge's lowest state was then solved again, in every functional, with a free spin and a search for lower electronic states. A charge counts only if it stays at the defect. Its periodic images are removed by this study's own solution of Komsa and Pasquarello's model, with a Gaussian charge and a fitted dipole between layers of calculated permittivity, lined up at the far atoms. As a check, HSE06 relaxed each state again in a cell of twice the area, without that search. A layer's band edges are calculated apart, in the same functional on a k-mesh, and lined up by the potential at its inner atoms. They are the bulk material's, and lack a thin layer's confinement, though a monolayer's are those of the lone sheet. A crystal's have r²SCAN's shift from spin–orbit coupling, which nothing else has, and a glass's lie in the tails of its bands. No energy has vibrations or temperature.", "known_errors": "Against 10 measured levels of dangling bonds at Si and SiC under SiO₂, HSE06 was 0.58 eV off on average (28% of the gap). That failed our check, as it did no better between like cases than predicting no change. On Si its +1/0 levels were on average 0.31 eV too low (28%), and its 0/−1 levels 0.13 eV too high (12%). On SiC those of a C adatom over a second-layer C, which may not be the measured centre, were 2.01 eV too high (62%). Against 46 measured levels of main-group defects in bulk crystals, placed in the middle of such stacks' channels, HSE06 gave a value for 43, and was 0.13 eV off on average (7% of the gap). That missed our marks, but beat predicting no change between like cases. Against 24 measured levels of transition metals placed likewise, HSE06 was 0.18 eV off on average (13% of the gap). That passed our check. Against 9 measured levels in insulators, which are less surely assigned, HSE06 gave a value for 7, and was 0.54 eV off on average (8% of the insulator's calculated gap), mostly too low. That missed our marks, but beat predicting no change between like cases. Against 36 measured valence offsets at insulators, HSE06 was 0.73 eV off on average (36% of their size), mostly too low. That missed our marks, but beat predicting no change between like cases. HSE06's isotropic hyperfine couplings were a median of 22% from 9 measured ones. That missed our marks, but beat predicting no change between like cases. This stack's HSE06 barrier for holes from GaAs into amorphous Al₂O₃, as a mean over its interfaces, is 1.01 eV (36%) over the median of 3 laboratories' measurements, which span 0.7 eV. This stack's HSE06 barrier for electrons from the valence edge of GaAs into amorphous Al₂O₃, as a mean over its interfaces, is 1.87 eV (54%) under the median of 2 laboratories' measurements. A 4×4 k-mesh moved r²SCAN's formation energies of seven defects by up to 0.03 eV (about 1%) in a stack on Si that is 12 Å wide, and a Si vacancy's by 0.18 eV (about 5%) in one of 11 Å. The search for forms had one round unless the method says two, and it can miss a lower one, above all in a glass. After one round, a harder search put some charge over 0.1 eV lower in r²SCAN in 18 of 70 random defects, by 0.55 eV on average (19% of those formation energies) and up to 1.3. After two, a third round did so in 8 of 50 others, by 0.47 eV on average (23% of those formation energies) and up to 1.0. A state with fewer than two unpaired electrons had our DFT code's light search for lower electronic states, and its standard one lowered none of 180 such states. In 139 defects, VASP's r²SCAN levels on the same structures differed by 0.02 eV on average (0.8% of the first layer's HSE06 gap).", "notes": ["The clean stack has this site as it stands, so the formation energies are only those of charging or reshaping it.", "At a level outside the gap of GaAs, one of the two charges would in time give its carrier to those bands. It stays at the defect here, since this thin cell's gap is wider or its own atoms hold it."], "conventions": "Edges, levels and orbitals count from each functional's own valence edge of GaAs, where that layer comes nearest to the defect. A formation energy has the Fermi level there. Atoms keep their numbers in the clean stack. The near atoms' places count from the defect's centre, with z across the layers. Each is at its periodic image nearest that, so a bond may cross the cell's edge. An IAO charge is an atom's charge in our DFT code's intrinsic atomic orbitals. A distortion includes any shift of whole layers against each other, which so small a cell can exaggerate.", "the_site_in_the_clean_stack_in_HSE06": {"atoms": [{"atom": "As97", "bonds_angstrom": ["Ga 2.494", "As 2.534", "Ga 2.537"], "bond_angles_degrees": [100.5, 100.9, 102.5], "iao_charge": -0.1}, {"atom": "As100", "bonds_angstrom": ["Al 2.412", "Ga 2.507", "Ga 2.530", "As 2.534"], "bond_angles_degrees": [93.1, 107.2, 108.7, 110.7, 111.3, 124.8], "iao_charge": -0.12}]}, "band_edges_eV": {"HSE06": {"GaAs": {"valence": 0.0, "conduction": 1.25}, "amorphous Al₂O₃": {"valence": -3.98, "conduction": 1.46}}, "HISS": {"GaAs": {"valence": 0.0, "conduction": 1.62}, "amorphous Al₂O₃": {"valence": -4.57, "conduction": 1.93}}, "TASK": {"GaAs": {"valence": 0.0, "conduction": 1.56}, "amorphous Al₂O₃": {"valence": -3.7, "conduction": 2.42}}, "r²SCAN": {"GaAs": {"valence": 0.0, "conduction": 0.85}, "amorphous Al₂O₃": {"valence": -3.34, "conduction": 1.03}}, "G₀W₀ from HSE06, in the bulk crystal, on HSE06's scale, with no like correction to the defect's levels": {"known_error": "G₀W₀'s edges aren't shown to be better than the hybrids'. It has no vertex terms or vibrations, its gap of Si is 1.41 eV, or 26% over the 1.12 measured at room temperature, and a start from r²SCAN made seven crystals' gaps 6 to 15% narrower.", "GaAs": {"valence": -0.58, "conduction": 0.91}}}, "lowest held charges as the Fermi level rises through the gap of GaAs": {"HSE06": ["0"], "HISS": ["0"], "TASK": ["0", "−1"], "r²SCAN": ["0"]}, "charge_transition_levels": [{"charges": "0/−1", "eV": {"HSE06": 1.52, "HISS": 1.72, "TASK": 1.45, "r²SCAN": 1.24}, "against GaAs": {"over the conduction edge": ["HSE06", "HISS", "r²SCAN"], "in the gap": ["TASK"]}, "in_HSE06": {"both_charges_can_be_the_lowest": true, "mass_weighted_distortion_angstrom_root_u": 13.6, "note": "The two charges differ in their bonds, so the distortion and any relaxation energy include that rebonding, which may have a barrier.", "from the edges of GaAs, eV": {"over_valence": 1.52, "under_conduction": -0.28}, "from the edges of amorphous Al₂O₃, eV": {"over_valence": 5.5, "under_conduction": -0.07}, "at the fixed atoms of charge −1": {"vertical_level_eV": 0.71, "relaxation_energy_eV": 0.81}, "eV in a cell of twice the area": 1.46}}], "charge_states": [{"charge": "0", "formation_energy_eV": {"HSE06": 0.01, "HISS": -0.02, "r²SCAN": -0.02}, "in_HSE06": {"net_spin_moment_mu_B": 0, "atoms": [{"atom": "As97", "bonds_angstrom": {"Ga89": 2.5, "As100": 2.532, "Ga90": 2.534}, "bond_angles_degrees": [100.3, 101.4, 102.3], "iao_charge": -0.1, "iao_charge_in_the_clean_stack": -0.1}, {"atom": "As100", "bonds_angstrom": {"Al242": 2.414, "Ga93": 2.495, "Ga92": 2.532, "As97": 2.532}, "bond_angles_degrees": [93.4, 107.1, 108.9, 109.8, 110.7, 125.7], "iao_charge": -0.11, "iao_charge_in_the_clean_stack": -0.12}], "distances_across_the_defect_angstrom": {"As97–As100": 2.53}, "largest_move_of_a_host_atom_angstrom": {"within 5 Å": 1.37, "beyond": 0.15}, "included_correction_for_periodic_images_eV": 0.0, "near_atoms_angstrom": {"As97": [-0.91, 0.87, 0.12], "As100": [0.91, -0.87, -0.12], "Al242": [1.47, -0.83, 2.22], "Ga89": [-2.66, -0.09, -1.38], "O155": [-0.18, -0.78, 2.92], "Ga90": [0.02, 2.77, -1.27], "Ga93": [2.86, 0.07, -1.36], "Ga92": [0.02, -2.87, -1.39], "As82": [1.48, 1.46, -2.79], "Al127": [-1.28, 0.82, 3.14], "As83": [-1.36, -1.53, -2.88], "O183": [-0.04, 2.24, 3.0], "O188": [2.55, 0.54, 2.81], "As104": [-3.59, -1.89, -0.1], "H106": [3.28, 2.36, 0.52], "O193": [-2.69, -0.44, 3.13], "O189": [2.29, -2.36, 2.74], "As101": [4.31, 1.25, 0.26], "O176": [-2.51, 2.21, 3.34]}}, "change of HSE06's formation energy in a cell of twice the area, eV": 0.03}, {"charge": "−1", "formation_energy_eV": {"HSE06": 1.53, "HISS": 1.7, "r²SCAN": 1.21}, "in_HSE06": {"net_spin_moment_mu_B": 1, "atoms": [{"atom": "As97", "bonds_angstrom": {"Ga89": 2.428, "Ga90": 2.468, "Al127": 2.791}, "bond_angles_degrees": [103.5, 125.3, 131.1], "iao_charge": -0.19, "iao_charge_in_the_clean_stack": -0.1}, {"atom": "As100", "bonds_angstrom": {"Al242": 2.36, "Ga93": 2.418, "Ga92": 2.427}, "bond_angles_degrees": [107.4, 110.6, 126.5], "iao_charge": -0.3, "iao_charge_in_the_clean_stack": -0.12}], "distances_across_the_defect_angstrom": {"As97–As100": 3.2}, "broken_bonds_angstrom": {"As97–As100": 3.2}, "largest_move_of_a_host_atom_angstrom": {"within 5 Å": 0.51, "beyond": 0.1}, "hirshfeld_spins": {"As97": 0.52, "As100": 0.18}, "hyperfine_couplings_MHz": [{"atom": "As100", "isotope": "As-75", "isotropic": 635.2, "principal_values": [580.2, 582.6, 742.8]}, {"atom": "As97", "isotope": "As-75", "isotropic": 115.6, "principal_values": [-74.7, -70.2, 491.8]}, {"atom": "As102", "isotope": "As-75", "isotropic": 164.4, "principal_values": [154.4, 158.2, 180.6]}, {"atom": "Ga92", "isotope": "Ga-69", "isotropic": 68.6, "principal_values": [64.5, 66.1, 75.2]}], "localised_orbitals": [{"eV": 0.82, "spin": "up", "filling": 1.0, "share_on_the_near_atoms": 0.81, "largest_shares": {"As97": 0.36, "As100": 0.23, "As102": 0.06}}, {"eV": 2.05, "spin": "down", "filling": 0.0, "share_on_the_near_atoms": 0.36, "largest_shares": {"As97": 0.17, "As100": 0.07}}], "included_correction_for_periodic_images_eV": 0.05, "near_atoms_angstrom": {"As100": [1.03, -1.02, -0.13], "As97": [-1.29, 1.16, 0.26], "Al242": [1.49, -0.86, 2.18], "Ga90": [-0.04, 2.72, -1.19], "Ga89": [-2.67, -0.08, -1.3], "O155": [-0.19, -0.76, 2.87], "Ga93": [2.93, -0.09, -1.3], "Ga92": [0.17, -2.96, -1.3], "As82": [1.48, 1.39, -2.67], "Al127": [-1.3, 0.85, 3.04], "As83": [-1.36, -1.61, -2.71], "O183": [-0.04, 2.27, 2.99], "O188": [2.53, 0.53, 2.8], "H106": [3.18, 2.31, 0.46], "O193": [-2.72, -0.42, 3.14], "O189": [2.33, -2.35, 2.82], "As101": [4.29, 1.24, 0.29], "As104": [-4.57, -0.95, -0.13], "O176": [-2.52, 2.24, 3.36]}}, "change of HSE06's formation energy in a cell of twice the area, eV": -0.04}], "charges_tried_and_not_held": {"HSE06": {"−2": "the charge or a change of bonds went elsewhere in the stack"}, "r²SCAN": {"−2": "the charge or a change of bonds went elsewhere in the stack"}}, "agreement_of_the_functionals": {"formation_energies_of_one_sign": "1 of 1"}, "run_times": ["r²SCAN relaxation in our DFT code, 11 runs (242 atoms): 134 to 1,274 s each on 16 vCPUs (AMD EPYC, Intel Xeon, Intel Xeon Platinum 8488C).", "search of the defect's forms with the learned potential PET-MAD, 2 runs (242 atoms): 287 to 352 s each on 16 vCPUs (AMD EPYC).", "r²SCAN single point with a search for lower states in our DFT code, 4 runs (242 atoms): 100 to 206 s each on 32 vCPUs (AMD EPYC, Intel Xeon).", "r²SCAN rough single points on the proposed forms in our DFT code, 4 runs (242 atoms): 31 to 133 s each on 16 vCPUs (AMD EPYC).", "relaxations with a learned potential, and not DFT, 4 runs (242 atoms): 5 to 16 s each on one shared H100.", "HSE06 relaxation in our DFT code, 2 runs (242 to 484 atoms): 32 to 51 s each on one H200.", "HSE06 single point with a search for lower states in our DFT code (242 atoms): 48 s on one H200.", "HSE06 relaxation in our DFT code, 4 runs (242 atoms): 867 to 1,603 s each on 32 vCPUs (AMD EPYC, Intel Xeon).", "HSE06 single point with a search for lower states in our DFT code, 3 runs (242 atoms): 47 to 52 s each on one H100.", "HISS single point with a search for lower states in our DFT code, 2 runs (242 atoms): 62 to 64 s each on one H100.", "HISS single point with a search for lower states in our DFT code (242 atoms): 74 s on one H200.", "TASK single point with a search for lower states in our DFT code, 2 runs (242 atoms): 15 to 18 s each on one H100.", "TASK single point with a search for lower states in our DFT code (242 atoms): 99 s on 32 vCPUs (AMD EPYC).", "r²SCAN relaxation in our DFT code (242 atoms): 15 s on one H100.", "HSE06 relaxation in our DFT code, 2 runs (484 atoms): 60 to 114 s each on one H100."]}